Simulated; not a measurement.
{"formula": "Sc6GaP2Se3", "space_group": "C2/m", "property": "Bader charges", "method": {"name": "r²SCAN, with Bader's analysis of the density", "program": "our DFT code", "known_error": "In our tests on over 100 crystals, our DFT code's and VASP's mean charges of an element differed by 0.01 e in the median, and by about 0.3 e at most, in perchlorates, where our DFT code's match a calculation with all the electrons."}, "notes": ["Sites are numbered by element in the order of the structure's list, and are given only where an element's atoms differ by 0.05 e or more.", "A Bader charge is not an oxidation state: in a salt it's usually smaller, and in an alloy it also counts how the atoms share the space.", "Our own script averages the atoms' charges, and gives any maximum of the density on a bond between two like atoms of a non-metal or metalloid to those atoms.", "Electrons between the atoms, as in an electride, count as an atom's unless the density has a maximum there."], "values": {"mean_charges_e": {"Sc": 1.63, "Ga": -1.76, "P": -1.89, "Se": -1.42}, "charges_of_unlike_sites_e": {"Sc1": 1.64, "Sc2": 1.68, "Sc3": 1.58}, "mean_basin_volumes_Å3": {"Sc": 11.2, "Ga": 29.2, "P": 27.9, "Se": 29.2}}, "structure": {"cell": {"a": 16.827, "b": 3.779, "c": 7.793, "beta": 104.2}, "sites": [["Sc", "4i", 0.1641, 0, 0.0959], ["Sc", "4i", 0.1729, 0, 0.5703], ["Sc", "4i", 0.4965, 0, 0.7515], ["Ga", "2a", 0, 0, 0], ["P", "4i", 0.3331, 0, 0.6654], ["Se", "2c", 0, 0, 0.5], ["Se", "4i", 0.3322, 0, 0.169]], "relaxed_in": "r²SCAN", "starting_structure": "a calculated one from the Alexandria database"}, "ground_state": {"method": "r²SCAN", "program": "our DFT code", "energy_above_hull_meV_per_atom": 49, "magnetic_order": "none"}, "run_times": {"this_property": ["Our DFT code, r²SCAN single point with Bader charges (12 atoms, 450 k-points): 19 s on 16 vCPUs (AMD EPYC)."]}}